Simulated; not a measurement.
{"formula": "C6H8BKN4", "space_group": "Cmc2_1", "property": "Raman spectrum", "method": {"name": "harmonic modes at Γ, from force constants by displacements in r²SCAN+rVV10, and Born charges and Raman tensors by perturbation theory in r²SCAN, with Placzek's formula for a powder's areas at 532 nm and 300 K, off resonance", "program": "The DFT code, with our own scripts for the modes, their symmetries and their areas", "known_error": "In our tests on 40 insulators, half of 110 measured Raman lines were met within 1.4%, and nine in ten within 7%; the line of largest area was the one that is measured strongest in 8 of 10 crystals (whose spectra we took from memory), and no efficiency was set against a measured one."}, "notes": ["Strongest means of largest area. Widths aren't calculated, and a narrow line may stand taller.", "Only a few kinds of bond are examined in naming a mode's motion, so it may also stretch others.", "Polar modes are given at their transverse frequencies, with only the Raman area that is scattered within about 15 cm⁻¹ of those. Their longitudinal and oblique waves scatter at other frequencies, and are left out of the lines, the total and the shares.", "Stability away from Γ wasn't calculated.", "The remaining notes are on the crystal's structure and ground state.", "The gap in r²SCAN+rVV10 is typically 20 to 30% too narrow, by our tests."], "caution": "Some of these results are doubtful; see the notes after them.", "values": {"lines_allowed_by_symmetry": 117, "strongest_line_cm-1": 134, "strongest_line_percent_of_area": 9, "strongest_line_efficiency_1e-9_per_cm_per_sr": 66, "total_efficiency_1e-9_per_cm_per_sr": 770, "lines": [{"frequency_cm-1": 70, "symmetry": "B1", "area_percent_of_strongest": 1, "kinetic_energy_and_motion": "C 62%, N 15%; turns C₆H₈BN₄ groups"}, {"frequency_cm-1": 71, "symmetry": "A2", "area_percent_of_strongest": 2, "kinetic_energy_and_motion": "C 46%, K 34%; turns C₆H₈BN₄ groups"}, {"frequency_cm-1": 77, "symmetry": "A1", "area_percent_of_strongest": 3, "kinetic_energy_and_motion": "C 58%, N 29%; shifts C₆H₈BN₄ groups"}, {"frequency_cm-1": 79, "symmetry": "A2", "area_percent_of_strongest": 60, "kinetic_energy_and_motion": "C 45%, N 35%; shifts C₆H₈BN₄ groups"}, {"frequency_cm-1": 92, "symmetry": "A2", "area_percent_of_strongest": 2, "kinetic_energy_and_motion": "C 61%, N 27%; turns C₆H₈BN₄ groups"}, {"frequency_cm-1": 93, "symmetry": "B2", "area_percent_of_strongest": 3, "kinetic_energy_and_motion": "C 54%, K 19%"}, {"frequency_cm-1": 98, "symmetry": "A1", "area_percent_of_strongest": 84, "kinetic_energy_and_motion": "C 39%, N 22%, H 15%; turns C₆H₈BN₄ groups"}, {"frequency_cm-1": 99, "symmetry": "B1", "area_percent_of_strongest": 31, "kinetic_energy_and_motion": "C 54%, N 38%; turns C₆H₈BN₄ groups"}, {"frequency_cm-1": 105, "symmetry": "A1", "area_percent_of_strongest": 21, "kinetic_energy_and_motion": "K 76%, C 18%"}, {"frequency_cm-1": 106, "symmetry": "B2", "area_percent_of_strongest": 15, "kinetic_energy_and_motion": "C 41%, K 40%"}, {"frequency_cm-1": 127, "symmetry": "B1", "area_percent_of_strongest": 5, "kinetic_energy_and_motion": "C 62%, K 15%"}, {"frequency_cm-1": 128, "symmetry": "A2", "area_percent_of_strongest": 40, "kinetic_energy_and_motion": "C 51%, N 32%; bends C₆H₈BN₄ groups"}, {"frequency_cm-1": 130, "symmetry": "B2", "area_percent_of_strongest": 15, "kinetic_energy_and_motion": "N 33%, C 29%, B 20%"}, {"frequency_cm-1": 134, "symmetry": "A1", "area_percent_of_strongest": 100, "kinetic_energy_and_motion": "C 48%, N 23%; bends C₆H₈BN₄ groups"}, {"frequency_cm-1": 137, "symmetry": "A2", "area_percent_of_strongest": 4, "kinetic_energy_and_motion": "K 55%, C 33%"}, {"frequency_cm-1": 140, "symmetry": "B2", "area_percent_of_strongest": "<1", "kinetic_energy_and_motion": "C 57%, N 26%; bends C₆H₈BN₄ groups"}, {"frequency_cm-1": 152, "symmetry": "B2", "area_percent_of_strongest": 6, "kinetic_energy_and_motion": "K 31%, N 29%, C 27%; bends C₆H₈BN₄ groups"}, {"frequency_cm-1": 152, "symmetry": "B1", "area_percent_of_strongest": 3, "kinetic_energy_and_motion": "K 52%, N 23%, C 20%"}, {"frequency_cm-1": 161, "symmetry": "A1", "area_percent_of_strongest": 67, "kinetic_energy_and_motion": "C 36%, K 31%, N 22%; bends C₆H₈BN₄ groups"}, {"frequency_cm-1": 172, "symmetry": "A1", "area_percent_of_strongest": 40, "kinetic_energy_and_motion": "K 46%, N 26%, C 19%"}, {"frequency_cm-1": 177, "symmetry": "B2", "area_percent_of_strongest": 10, "kinetic_energy_and_motion": "K 78%"}, {"frequency_cm-1": 206, "symmetry": "A2", "area_percent_of_strongest": "<1", "kinetic_energy_and_motion": "N 54%, C 35%; bends C₆H₈BN₄ groups"}, {"frequency_cm-1": 211, "symmetry": "B1", "area_percent_of_strongest": 18, "kinetic_energy_and_motion": "N 53%, C 37%; bends C₆H₈BN₄ groups"}, {"frequency_cm-1": 262, "symmetry": "B1", "area_percent_of_strongest": "<1", "kinetic_energy_and_motion": "N 57%, C 30%; bends C₆H₈BN₄ groups"}, {"frequency_cm-1": 264, "symmetry": "A2", "area_percent_of_strongest": 4, "kinetic_energy_and_motion": "N 55%, C 32%; bends C₆H₈BN₄ groups"}, {"frequency_cm-1": 332, "symmetry": "A1", "area_percent_of_strongest": 13, "kinetic_energy_and_motion": "N 47%, C 44%; bends C₆H₈BN₄ groups"}, {"frequency_cm-1": 334, "symmetry": "B2", "area_percent_of_strongest": 7, "kinetic_energy_and_motion": "N 50%, C 42%; bends C₆H₈BN₄ groups"}, {"frequency_cm-1": 375, "symmetry": "A1", "area_percent_of_strongest": 1, "kinetic_energy_and_motion": "H 52%, B 25%; bends C₆H₈BN₄ groups"}, {"frequency_cm-1": 390, "symmetry": "B2", "area_percent_of_strongest": "<1", "kinetic_energy_and_motion": "H 51%, B 26%; bends C₆H₈BN₄ groups"}, {"frequency_cm-1": 638, "symmetry": "B2", "area_percent_of_strongest": "<1", "kinetic_energy_and_motion": "C 48%, B 21%, H 20%; bends C₆H₈BN₄ groups"}, {"frequency_cm-1": 643, "symmetry": "A2", "area_percent_of_strongest": "<1", "kinetic_energy_and_motion": "C 59%, H 24%; bends C₆H₈BN₄ groups"}, {"frequency_cm-1": 645, "symmetry": "A1", "area_percent_of_strongest": 5, "kinetic_energy_and_motion": "C 47%, B 24%, H 18%; bends C₆H₈BN₄ groups"}, {"frequency_cm-1": 648, "symmetry": "B1", "area_percent_of_strongest": "<1", "kinetic_energy_and_motion": "C 63%, H 24%; bends C₆H₈BN₄ groups"}, {"frequency_cm-1": 660, "symmetry": "A2", "area_percent_of_strongest": "<1", "kinetic_energy_and_motion": "B 49%, C 24%, H 20%; bends C₆H₈BN₄ groups"}, {"frequency_cm-1": 661, "symmetry": "A1", "area_percent_of_strongest": 2, "kinetic_energy_and_motion": "C 40%, B 22%, N 21%; bends C₆H₈BN₄ groups"}, {"frequency_cm-1": 662, "symmetry": "B2", "area_percent_of_strongest": "<1", "kinetic_energy_and_motion": "C 37%, B 25%, N 24%; bends C₆H₈BN₄ groups"}, {"frequency_cm-1": 663, "symmetry": "B1", "area_percent_of_strongest": "<1", "kinetic_energy_and_motion": "B 54%, C 21%, H 18%; bends C₆H₈BN₄ groups"}, {"frequency_cm-1": 690, "symmetry": "B1", "area_percent_of_strongest": "<1", "kinetic_energy_and_motion": "N 72%, C 22%; bends C₆H₈BN₄ groups"}, {"frequency_cm-1": 692, "symmetry": "A2", "area_percent_of_strongest": "<1", "kinetic_energy_and_motion": "N 72%, C 21%; bends C₆H₈BN₄ groups"}, {"frequency_cm-1": 740, "symmetry": "A1", "area_percent_of_strongest": 3, "kinetic_energy_and_motion": "N 61%, B 21%; bends C₆H₈BN₄ groups"}, {"frequency_cm-1": 743, "symmetry": "B2", "area_percent_of_strongest": "<1", "kinetic_energy_and_motion": "N 60%, B 21%; bends C₆H₈BN₄ groups"}, {"frequency_cm-1": 786, "symmetry": "A1", "area_percent_of_strongest": 2, "kinetic_energy_and_motion": "H 84%; bends C₆H₈BN₄ groups"}, {"frequency_cm-1": 793, "symmetry": "B1", "area_percent_of_strongest": "<1", "kinetic_energy_and_motion": "H 84%; bends C₆H₈BN₄ groups"}, {"frequency_cm-1": 795, "symmetry": "A2", "area_percent_of_strongest": 2, "kinetic_energy_and_motion": "H 85%; bends C₆H₈BN₄ groups"}, {"frequency_cm-1": 804, "symmetry": "B2", "area_percent_of_strongest": "<1", "kinetic_energy_and_motion": "H 85%; bends C₆H₈BN₄ groups"}, {"frequency_cm-1": 874, "symmetry": "A1", "area_percent_of_strongest": 1, "kinetic_energy_and_motion": "H 71%, C 16%; bends C₆H₈BN₄ groups"}, {"frequency_cm-1": 880, "symmetry": "B1", "area_percent_of_strongest": 3, "kinetic_energy_and_motion": "H 77%, C 22%; bends C₆H₈BN₄ groups"}, {"frequency_cm-1": 883, "symmetry": "B2", "area_percent_of_strongest": "<1", "kinetic_energy_and_motion": "H 78%, C 21%; bends C₆H₈BN₄ groups"}, {"frequency_cm-1": 884, "symmetry": "A2", "area_percent_of_strongest": "<1", "kinetic_energy_and_motion": "H 78%, C 21%; bends C₆H₈BN₄ groups"}, {"frequency_cm-1": 889, "symmetry": "A1", "area_percent_of_strongest": "<1", "kinetic_energy_and_motion": "H 58%, B 26%; bends C₆H₈BN₄ groups"}, {"frequency_cm-1": 893, "symmetry": "B2", "area_percent_of_strongest": "<1", "kinetic_energy_and_motion": "H 54%, B 29%; bends C₆H₈BN₄ groups"}, {"frequency_cm-1": 897, "symmetry": "B2", "area_percent_of_strongest": "<1", "kinetic_energy_and_motion": "H 73%, C 22%; bends C₆H₈BN₄ groups"}, {"frequency_cm-1": 897, "symmetry": "A2", "area_percent_of_strongest": "<1", "kinetic_energy_and_motion": "H 75%, C 24%; bends C₆H₈BN₄ groups"}, {"frequency_cm-1": 908, "symmetry": "B1", "area_percent_of_strongest": "<1", "kinetic_energy_and_motion": "H 74%, C 25%; bends C₆H₈BN₄ groups"}, {"frequency_cm-1": 909, "symmetry": "A1", "area_percent_of_strongest": 1, "kinetic_energy_and_motion": "H 76%, C 22%; bends C₆H₈BN₄ groups"}, {"frequency_cm-1": 931, "symmetry": "A1", "area_percent_of_strongest": 4, "kinetic_energy_and_motion": "C 75%, N 15%; bends C₆H₈BN₄ groups"}, {"frequency_cm-1": 936, "symmetry": "B1", "area_percent_of_strongest": 3, "kinetic_energy_and_motion": "C 72%; bends C₆H₈BN₄ groups"}, {"frequency_cm-1": 937, "symmetry": "B2", "area_percent_of_strongest": 2, "kinetic_energy_and_motion": "C 74%; bends C₆H₈BN₄ groups"}, {"frequency_cm-1": 939, "symmetry": "A2", "area_percent_of_strongest": 1, "kinetic_energy_and_motion": "C 74%, N 15%; bends C₆H₈BN₄ groups"}, {"frequency_cm-1": 970, "symmetry": "B1", "area_percent_of_strongest": "<1", "kinetic_energy_and_motion": "N 43%, H 42%; bends C₆H₈BN₄ groups"}, {"frequency_cm-1": 970, "symmetry": "A2", "area_percent_of_strongest": 6, "kinetic_energy_and_motion": "H 42%, N 42%, C 16%; bends C₆H₈BN₄ groups"}, {"frequency_cm-1": 975, "symmetry": "B2", "area_percent_of_strongest": "<1", "kinetic_energy_and_motion": "H 42%, N 30%, C 26%; bends C₆H₈BN₄ groups"}, {"frequency_cm-1": 977, "symmetry": "A1", "area_percent_of_strongest": 12, "kinetic_energy_and_motion": "H 43%, N 30%, C 26%; bends C₆H₈BN₄ groups"}, {"frequency_cm-1": 1008, "symmetry": "B1", "area_percent_of_strongest": 1, "kinetic_energy_and_motion": "H 80%; bends C₆H₈BN₄ groups"}, {"frequency_cm-1": 1011, "symmetry": "A2", "area_percent_of_strongest": "<1", "kinetic_energy_and_motion": "H 81%; bends C₆H₈BN₄ groups"}, {"frequency_cm-1": 1064, "symmetry": "A1", "area_percent_of_strongest": 8, "kinetic_energy_and_motion": "H 57%, N 26%, C 16%; bends C₆H₈BN₄ groups"}, {"frequency_cm-1": 1066, "symmetry": "B2", "area_percent_of_strongest": "<1", "kinetic_energy_and_motion": "H 55%, N 27%, C 17%; bends C₆H₈BN₄ groups"}, {"frequency_cm-1": 1068, "symmetry": "A2", "area_percent_of_strongest": "<1", "kinetic_energy_and_motion": "H 67%, N 18%; bends C₆H₈BN₄ groups"}, {"frequency_cm-1": 1073, "symmetry": "B1", "area_percent_of_strongest": 8, "kinetic_energy_and_motion": "H 68%, N 20%; bends C₆H₈BN₄ groups"}, {"frequency_cm-1": 1098, "symmetry": "B1", "area_percent_of_strongest": "<1", "kinetic_energy_and_motion": "H 48%, C 38%; bends C₆H₈BN₄ groups"}, {"frequency_cm-1": 1101, "symmetry": "A2", "area_percent_of_strongest": "<1", "kinetic_energy_and_motion": "H 47%, C 37%; bends C₆H₈BN₄ groups"}, {"frequency_cm-1": 1104, "symmetry": "A1", "area_percent_of_strongest": 22, "kinetic_energy_and_motion": "H 50%, C 36%"}, {"frequency_cm-1": 1106, "symmetry": "B2", "area_percent_of_strongest": 2, "kinetic_energy_and_motion": "H 51%, C 35%; bends C₆H₈BN₄ groups"}, {"frequency_cm-1": 1154, "symmetry": "A2", "area_percent_of_strongest": "<1", "kinetic_energy_and_motion": "H 70%, B 18%; bends C₆H₈BN₄ groups"}, {"frequency_cm-1": 1158, "symmetry": "B1", "area_percent_of_strongest": 2, "kinetic_energy_and_motion": "H 71%, B 20%; bends C₆H₈BN₄ groups"}, {"frequency_cm-1": 1202, "symmetry": "B1", "area_percent_of_strongest": "<1", "kinetic_energy_and_motion": "N 51%, H 37%"}, {"frequency_cm-1": 1202, "symmetry": "B2", "area_percent_of_strongest": "<1", "kinetic_energy_and_motion": "H 66%, N 20%; bends C₆H₈BN₄ groups"}, {"frequency_cm-1": 1202, "symmetry": "A2", "area_percent_of_strongest": 2, "kinetic_energy_and_motion": "N 54%, H 33%"}, {"frequency_cm-1": 1206, "symmetry": "A1", "area_percent_of_strongest": 6, "kinetic_energy_and_motion": "H 66%, N 24%; bends C₆H₈BN₄ groups"}, {"frequency_cm-1": 1209, "symmetry": "A1", "area_percent_of_strongest": 39, "kinetic_energy_and_motion": "N 59%, C 22%, H 18%"}, {"frequency_cm-1": 1210, "symmetry": "B2", "area_percent_of_strongest": 2, "kinetic_energy_and_motion": "N 64%, H 17%, C 16%"}, {"frequency_cm-1": 1210, "symmetry": "B1", "area_percent_of_strongest": 4, "kinetic_energy_and_motion": "H 40%, N 36%, C 23%"}, {"frequency_cm-1": 1212, "symmetry": "A2", "area_percent_of_strongest": 4, "kinetic_energy_and_motion": "H 46%, N 31%, C 20%"}, {"frequency_cm-1": 1221, "symmetry": "A1", "area_percent_of_strongest": 8, "kinetic_energy_and_motion": "H 77%; bends C₆H₈BN₄ groups"}, {"frequency_cm-1": 1221, "symmetry": "B2", "area_percent_of_strongest": 3, "kinetic_energy_and_motion": "H 78%; bends C₆H₈BN₄ groups"}, {"frequency_cm-1": 1304, "symmetry": "B2", "area_percent_of_strongest": 1, "kinetic_energy_and_motion": "N 47%, C 35%, H 17%"}, {"frequency_cm-1": 1304, "symmetry": "A1", "area_percent_of_strongest": 94, "kinetic_energy_and_motion": "N 48%, C 34%, H 17%"}, {"frequency_cm-1": 1306, "symmetry": "A2", "area_percent_of_strongest": 3, "kinetic_energy_and_motion": "N 47%, C 33%, H 17%"}, {"frequency_cm-1": 1307, "symmetry": "B1", "area_percent_of_strongest": 3, "kinetic_energy_and_motion": "N 47%, C 34%, H 17%"}, {"frequency_cm-1": 1406, "symmetry": "B1", "area_percent_of_strongest": "<1", "kinetic_energy_and_motion": "C 46%, N 32%, H 21%"}, {"frequency_cm-1": 1407, "symmetry": "A2", "area_percent_of_strongest": 21, "kinetic_energy_and_motion": "C 46%, N 32%, H 21%"}, {"frequency_cm-1": 1414, "symmetry": "A1", "area_percent_of_strongest": 18, "kinetic_energy_and_motion": "C 57%, N 26%, H 17%"}, {"frequency_cm-1": 1415, "symmetry": "B2", "area_percent_of_strongest": 11, "kinetic_energy_and_motion": "C 55%, N 27%, H 18%"}, {"frequency_cm-1": 1440, "symmetry": "B1", "area_percent_of_strongest": "<1", "kinetic_energy_and_motion": "C 70%, H 21%; stretches C–C antisymmetrically"}, {"frequency_cm-1": 1440, "symmetry": "A2", "area_percent_of_strongest": 4, "kinetic_energy_and_motion": "C 70%, H 21%; stretches C–C antisymmetrically"}, {"frequency_cm-1": 1441, "symmetry": "B2", "area_percent_of_strongest": "<1", "kinetic_energy_and_motion": "C 62%, H 21%, N 16%"}, {"frequency_cm-1": 1442, "symmetry": "A1", "area_percent_of_strongest": 4, "kinetic_energy_and_motion": "C 60%, H 21%, N 18%"}, {"frequency_cm-1": 1520, "symmetry": "B2", "area_percent_of_strongest": "<1", "kinetic_energy_and_motion": "C 68%, H 20%"}, {"frequency_cm-1": 1520, "symmetry": "A2", "area_percent_of_strongest": "<1", "kinetic_energy_and_motion": "C 69%, H 21%"}, {"frequency_cm-1": 1524, "symmetry": "A1", "area_percent_of_strongest": "<1", "kinetic_energy_and_motion": "C 68%, H 20%"}, {"frequency_cm-1": 1524, "symmetry": "B1", "area_percent_of_strongest": "<1", "kinetic_energy_and_motion": "C 68%, H 22%"}, {"frequency_cm-1": 2476, "symmetry": "B2", "area_percent_of_strongest": 7, "kinetic_energy_and_motion": "H 95%; stretches B–H symmetrically"}, {"frequency_cm-1": 2478, "symmetry": "A1", "area_percent_of_strongest": 60, "kinetic_energy_and_motion": "H 95%; stretches B–H symmetrically"}, {"frequency_cm-1": 2515, "symmetry": "A1", "area_percent_of_strongest": 32, "kinetic_energy_and_motion": "H 90%; stretches B–H antisymmetrically"}, {"frequency_cm-1": 2527, "symmetry": "B2", "area_percent_of_strongest": 13, "kinetic_energy_and_motion": "H 90%; stretches B–H antisymmetrically"}, {"frequency_cm-1": 3215, "symmetry": "A1", "area_percent_of_strongest": 25, "kinetic_energy_and_motion": "H 92%; stretches C–H"}, {"frequency_cm-1": 3216, "symmetry": "B2", "area_percent_of_strongest": 9, "kinetic_energy_and_motion": "H 92%; stretches C–H"}, {"frequency_cm-1": 3216, "symmetry": "B1", "area_percent_of_strongest": 6, "kinetic_energy_and_motion": "H 92%; stretches C–H"}, {"frequency_cm-1": 3217, "symmetry": "A2", "area_percent_of_strongest": 10, "kinetic_energy_and_motion": "H 92%; stretches C–H"}, {"frequency_cm-1": 3222, "symmetry": "A1", "area_percent_of_strongest": 14, "kinetic_energy_and_motion": "H 91%; stretches C–H"}, {"frequency_cm-1": 3222, "symmetry": "B2", "area_percent_of_strongest": 8, "kinetic_energy_and_motion": "H 91%; stretches C–H"}, {"frequency_cm-1": 3222, "symmetry": "B1", "area_percent_of_strongest": 3, "kinetic_energy_and_motion": "H 91%; stretches C–H"}, {"frequency_cm-1": 3222, "symmetry": "A2", "area_percent_of_strongest": 2, "kinetic_energy_and_motion": "H 91%; stretches C–H"}, {"frequency_cm-1": 3241, "symmetry": "A2", "area_percent_of_strongest": 3, "kinetic_energy_and_motion": "H 90%; stretches C–H"}, {"frequency_cm-1": 3242, "symmetry": "B1", "area_percent_of_strongest": 11, "kinetic_energy_and_motion": "H 90%; stretches C–H"}, {"frequency_cm-1": 3243, "symmetry": "B2", "area_percent_of_strongest": 3, "kinetic_energy_and_motion": "H 90%; stretches C–H"}, {"frequency_cm-1": 3243, "symmetry": "A1", "area_percent_of_strongest": 80, "kinetic_energy_and_motion": "H 90%; stretches C–H"}], "optical_modes_by_where_symmetry_allows_them": {"Raman": "28A2", "Raman and infrared": "31A1 + 27B1 + 31B2"}, "mean_electronic_permittivity": 2.57}, "structure": {"cell": {"a": 16.844, "b": 5.745, "c": 8.62}, "sites": [["K", "4a", 0, 0.0418, -0.0046], ["B", "4a", 0, 0.4872, 0.2285], ["C", "8b", 0.1271, 0.434, 0.8969], ["C", "8b", 0.161, 0.1023, 0.7881], ["C", "8b", 0.1828, 0.2571, 0.9065], ["N", "8b", 0.0759, 0.3821, 0.7812], ["N", "8b", 0.0966, 0.1778, 0.7126], ["H", "4a", 0, 0.2953, 0.2868], ["H", "4a", 0, 0.4811, 0.0885], ["H", "8b", 0.12, 0.4101, 0.4655], ["H", "8b", 0.189, 0.059, 0.2539], ["H", "8b", 0.2322, 0.2453, 0.9856]], "relaxed_in": "r²SCAN+rVV10", "starting_structure": "a measured one from the Crystallography Open Database"}, "ground_state": {"method": "r²SCAN+rVV10", "program": "dft", "energy_above_hull_meV_per_atom": 253, "magnetic_order": "none"}, "notes_on_the_results": {"notes": ["The line at 1304 cm⁻¹ is 94% as strong as the strongest, so a small error could make them change places.", "In the vibration at 134 cm⁻¹, with the largest move of an atom taken as 0.1 Å, the first-order changes of length include 0.00 to +0.08 Å for K–H (2.64 to 2.90 Å long, and changing most at 2.65) and −0.01 to +0.02 Å for K–N (2.78 to 3.03 Å long).", "For the three strongest lines, the sites with at least 15% of the kinetic energy are: C3 (24%), C2 (20%) and N2 (15%) in the A1 line at 134 cm⁻¹; N1 (29%), N2 (19%) and C2 (18%) in the A1 line at 1304 cm⁻¹; C2 (21%) in the A1 line at 98 cm⁻¹. An element's sites are numbered in the structure's order.", "The remaining notes are on the crystal's structure and ground state.", "Its volume ends 5% smaller than in the measured structure from which it began. The calculation leaves out thermal and zero-point expansion."]}, "run_times": {"this_property": ["r²SCAN+rVV10 finite-difference Γ-point phonons with their ground state (40 atoms, 24 k-points): 3.4 min on 16 vCPUs (AMD EPYC).", "r²SCAN DFPT permittivity and Born charges with their ground state (40 atoms, 24 k-points, further k-points of its own for the field's response): 15 s on 16 vCPUs (AMD EPYC).", "r²SCAN DFPT Raman tensors and χ⁽²⁾ with their ground state (40 atoms, 18 k-points, further k-points of its own for the field's response): 44 s on 16 vCPUs (AMD EPYC).", "Together these used 69 vCPU-minutes."]}}